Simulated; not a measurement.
{"film": "TiSi2", "face": "C49-TiSi₂(021)", "precursor": "TiF4", "co_reactants": ["Si2H6"], "about": "A calculated cycle of thermal atomic layer deposition (ALD), in growth on one face of the film itself, so it says nothing of nucleation on another material. Its values are calculated, and use a measurement only where they say so. The precursor and the process may never have been tried, and volatility wasn't calculated. * marks an adsorbed species, (g) a gas and (s) a solid. Formulas show which atoms are joined, and no multiple bonds.", "caveat": "In rev-vdW-DF2's tests of this slab with Cl, CO and an adatom, a finer k-mesh than the energies' moved an energy of adsorption by up to 0.010 eV (0.7%), a wider cell (where the site was the same) by 0.01 eV (0.8%), and more held layers by 0.04 eV (3.3%), where the percentages are of those energies' mean size. By rev-vdW-DF2's static energies this ending would take up more Si even at the film's Si-poor limit, so a lone fragment here binds to a face that would probably be partly covered. The solid TiSi2 of a cycle's reactions is the usual form, against which this one's static energy is -0.015 eV an atom in rev-vdW-DF2. The film is taken to be this form of the crystal, though it may grow in another, or be amorphous.", "series": ["Thermal ALD on C49-TiSi₂(021) with Si2H6, in which the metal's precursor changes", "Thermal ALD on C49-TiSi₂(021) from TiF4, in which the co-reactant changes", "Thermal ALD from TiF4 and Si2H6, in which the film or its face changes"], "conditions": "TiF4 at 10 Pa for 2 s, then Si2H6 at 100 Pa for 10 s, each followed by 5 s in vacuum.", "method": {"slab": "The slab was cut from the crystal at rev-vdW-DF2's lattice (a = 3.537, b = 13.585, c = 3.572 Å), and is 8.6 Å thick, with its lowest 56% of atoms held and Si outermost. In rev-vdW-DF2 it had the lowest surface energy, by only 0.1%, of 34 endings of 9 low-index faces that aren't polar, each in its smallest cell, at chemical potentials midway between those of the film's equilibria with its two neighbouring solids.", "dft": "Plane-wave PAW DFT in our DFT code. Each adsorbed fragment and each step was calculated alone on a slab about 11 to 14 Å wide. Learned potentials proposed poses and paths, and rev-vdW-DF2 gave the structures and the adsorbates' harmonic vibrations. r²SCAN+rVV10, optB88-vdW and RPBE are single points on those. optB88-vdW is close kin to rev-vdW-DF2, so their agreement shows little. RPBE has no dispersion, and can leave a molecule unbound on those structures, which acts as a false barrier to its landing, so its kinetics means little for bulky precursors.", "network": "The steps were listed by rule: the loss of each ligand, the scissions of small fragments, chosen transfers of H and of ligands, and the ways to volatile products. A step outside that list may be faster. A metal complex or silane that any of our cycles doses is taken only in the pose in which it lands, even where a step makes it on the face. Some have a form that is lower by 0.2 to about 2 eV, so such a step can be far too slow.", "rates": "Harmonic transition-state theory, on the adsorbates' own modes less a saddle's lowest, with those under 50 cm⁻¹ raised to that, and ideal gases with their full entropy. There's no tunnelling, and equivalent paths count once. Diffusion and a molecule's landing in its adsorbed state are assumed to have no barrier. An atom joins or leaves a solid, with no barrier, as a bare adatom. On a flat face a lone one usually lies well above the solid, so the last ligand may leave more easily at a real step or island. A metal atom can also do so with one of the face's O, as at a kink, and in a further run with one halogen. Either can give etching, which may or may not be real. Where DFT's layers of a compound film's own elements, or of Al or Zn, gather into islands, atoms also pass straight between those and the solids, which can speed etching as well as growth, though a step's values are a lone adatom's. Other atoms first have to leave theirs.", "simulation": "Our own mean-field rate equations, with 15 sites a nm² and nothing fitted to measurements, ran from the clean face for up to 100 cycles. Residues can go on building up for thousands, so even a growth that isn't marked as still changing may later fall, or stop. By-products never return, one with a metal, Si or B but no C or H leaves no faster than its vapour pressure in that functional allows (where it isn't also a reactant, and the calculated solids and 100 Pa of O2 can make it up; RPBE's is often many powers of ten above the others', and can give false etching), and the face keeps its structure. In a cycle, residues stay on top and block the face, and a solid that their chemical potentials favour is only noted. The precursor was also run by itself, on the steps that all its cycles on this face share, and once more with its metal's carbides, nitrides, oxides and phosphides free to grow and one atomic layer of the film within reach. Any carbon of its own can also become graphite, with no barrier, in a third such run, and in no other. In those three its own O, and its N except on a nitride, are crowded as its other fragments are. No other solid has a surface of its own, so the model can miss the growth of an oxide that ends a real window. The cycles ended sooner only where they repeated exactly, or were very slow to integrate. Any others are marked as still changing if their deposit varied by over 5% plus 0.005 atoms a nm² in the last 30, unless they swing. A swing's mean can depend on the time steps. The metal and each calculated compound of the film's two elements can grow, with no barrier to nucleation or to mixing, though a bare metal atom reaches a compound only through its pure solid, and one atomic layer of the earlier film can react in each cycle, or in the whole of a reactant's run by itself. Many windows rest on that depth. Si or B that nothing takes up stays adsorbed, so its dose limits itself by assumption. Bare foreign adatoms that are under 1e-20 a site name no solid, unless the face also holds islands of them, or bare carbon chains.", "crowding": "A fragment's binding weakens as in DFT's layers of it, or of one with the same two or more atoms other than H, and steeply beyond the densest, which a small cell can make too sharp for a large ligand. Any other, and NH3, is raised by the layer's spreading pressure times its van der Waals footprint, and if it's volatile by at most its binding. Any attraction in DFT's layers is left out, unless single atoms gather into islands. A gas with a calculated vapour pressure counts as volatile above 1e-4 Pa, a sharp switch that can itself start or stop the growth. Only this cycle's own layers lend their curves, so another cycle on this face may crowd the same fragment differently. A molecule that may lie on top of the layer takes almost no room, so one that evaporates slowly can pile up past a layer. A metal complex's saddle is raised as its reactants are, and any other by the mean of its two sides. There are no hydrogen bonds between unlike species, so NH3 and H2O are hindered too much. In 5678 of our rev-vdW-DF2 calculations of a fragment or a saddle in a layer of another, made after this rule was chosen, the mean rise was 0.52 eV, and 0.80 eV by this rule, whose mean error was 0.50 eV (77% of the rises' mean size). 40% of those layers were of O, CO, Cl or F, and 75% on pure metals. A full layer can jam, since a step's products need their whole size in it, which can give a false lack of growth. Growth can be very sensitive to those sizes: making one residue 7% smaller cut one cycle's a hundredfold, and giving fragments that differ only in H their own sizes, in place of one, moved some onsets by over 200 K, in several functionals alike. The model also assumes that H crowds only H, that bare metal atoms crowd only each other, that a co-reactant's own O, N, halogen, Si, B, Al or Zn species crowd only each other (but for O beside a halide or oxide precursor), and that all the rest crowd each other. In DFT's layers those groups do crowd each other. The assumption stands in for a real layer's defects and for reactions on top of it, so the groups' amounts can add up to more than a real face holds. One further run has a single group."}, "checks_against_measurements": ["This model missed our pass mark against published processes (70% of each outcome right, and temperatures within 50 K, better than guessing their median and 75% in order). So did an earlier version, whose cases guided its changes. It ran at its own doses, on flat faces, and is fitted to no case, but wasn't built blind to any. Growth counted, self-limited or not, at any temperature that the paper tried, unless one foreign solid stayed favoured. The figures are rev-vdW-DF2's. Its new cases are too few for a pass. Of 6 processes that grew the metal, it grew it in 3, but all of those are just old cases with one more dose. In 6 that grew an oxide or a nitride, it grew no metal, but nothing else either. For 7 precursors, its temperatures of decomposition were a mean 219 K from the published ones (42% of the absolute temperature; +162 K with its sign), or 120 K (23%; +40 K) if their carbon can become graphite, against 85 K for guessing their median. Many of the published ones are only upper bounds, and one is disputed. On the old cases, which are no test of the changes, it grew the metal in 19 of the 24 that did (RPBE in 4, and rev-vdW-DF2 in 2 if every adsorbate crowds every other), and wrongly in 3 of the 11 that didn't. It was off by 78 K (16%; +58 K) in 18 lowest reported temperatures of growth, against 47 K for guessing, and by 267 K (50%; +255 K) in 8 of decomposition, or 126 K (24%; +37 K) with graphite, against 86 K. Temperatures outside 50 to 650 °C count as those ends, and without graphite 9 of the 15 precursors didn't decompose below 650 °C. Most of the processes that grew the metal burn the ligands of Ru, Rh or Ir, and none confirms the model's growth from a chloride, or of a silicide or an aluminide.", "The model also missed our pass mark on published processes for Co, Cu, Ni, Pt, W and four nitrides, with no silicide or aluminide among them. They were listed beforehand, but the model was then changed after runs on closely related cycles, and a few weren't calculated. In rev-vdW-DF2 it grew the metal in 13 of 15 that did (7 if every adsorbate crowds every other, and 4 in RPBE), though two of those were only a Cu precursor's own decomposition. The count stayed at 13 until more of nitrogen's steps were added, which made it 14, but that came after these results had been seen, so the gain is no test. It grew the metal in just 2 of 12 more that had been set aside as poorer tests. It grew a conducting nitride in 2 of 10 that did, and only from 450 °C. Of 28 that gave an oxide, another nitride or nothing, it wrongly grew the conductor in 11 (4 with that crowding), and nothing in 14. With O₂ or O₃ as the only co-reactant, all 12 processes of Co, Cu, Ni and W really gave oxides, but it gave the metal in 7. It was off by a mean 122 K (23% of the absolute temperature; +89 K with its sign) in 11 lowest reported temperatures of growth, most of all on the nitrides, against 79 K for guessing their median. In 11 temperatures of decomposition, many only bounds and none on Cu or Ni, it was off by 264 K (51%; +264 K), or 135 K (26%; +84 K) with graphite, against 66 K. Those figures count as 650 °C the 2 that didn't grow below that, and the 7 that didn't decompose (1 with graphite).", "Against the tabulated enthalpies of 26 whole reactions of 12 precursors (halides, carbonyls and RuO₄), for each molecule of precursor, the mean absolute error was 1.57 eV (47% of the mean size) in rev-vdW-DF2, 1.59 (47%) in r²SCAN+rVV10, 1.94 (57%) in optB88-vdW and 1.76 (52%) in RPBE. Every one was too far uphill in every method, so the methods' spread doesn't show this error. VASP repeated three of them in all but RPBE, and was a further 0.05 to 0.36 eV uphill (2% to 13% of the error). In rev-vdW-DF2, 93 differences between them of over 0.3 eV (5.1 on average) were 15% off, and 95% had the right sign. So rev-vdW-DF2 missed our pass mark (0.5 eV and 15%). For 3 that burn two precursors' ligands, the mean absolute error was 5.53 eV (8.9% of the mean size) in rev-vdW-DF2, 4.46 (7.1%) in r²SCAN+rVV10, 5.67 (9.1%) in optB88-vdW and 4.88 (7.8%) in RPBE. So rev-vdW-DF2 missed our pass mark (the same).", "Against 15 barriers of small molecules on Ru, Rh, Ir and NiAl, derived from measurements (three are those of functionals that match molecular beams, one of them RPBE), the mean absolute error was 0.41 eV (46% of the mean size) in rev-vdW-DF2, 0.50 (55%) in r²SCAN+rVV10, 0.35 (39%) in optB88-vdW and 0.16 (18%) in RPBE. On average rev-vdW-DF2 put the 7 from the gas 0.56 eV (77%) too low, the 5 splittings on the surface 0.29 eV (31%) too low and the 3 recombinations 0.28 eV (22%) too high. In rev-vdW-DF2, 29 differences between them of over 0.2 eV (0.87 on average) were 58% off, and 86% had the right sign. So rev-vdW-DF2 missed our pass mark (0.2 eV and 25%, with differences under 50% off and 85% right in sign). RPBE met it. Trends between faces are barely tested. No measured case had a halogen, a precursor or a large ligand, or was on Mo or a silicide.", "Against 9 binding energies of H, O and small molecules on Ru, Rh and Ir, derived from measurements, the mean absolute error was 0.33 eV (29% of the mean size) in rev-vdW-DF2, 0.49 (43%) in r²SCAN+rVV10, 0.33 (29%) in optB88-vdW and 0.29 (25%) in RPBE. In rev-vdW-DF2, all of them were too strong. RPBE's error is mostly that of NH₃ and two alkanes, which it binds too weakly or not at all. In rev-vdW-DF2, 7 differences between them of over 0.2 eV (0.61 on average) were 25% off, and 100% had the right sign. So rev-vdW-DF2 missed our pass mark (0.2 eV and 25%, with differences under 50% off and 85% right in sign). Trends between faces are barely tested. No measured case had a halogen, a precursor or a large ligand, or was on Mo or a compound."], "this_network": {"fragments": 27, "steps": {"with a saddle": 32, "with an estimated top": 4, "dropped, since a fragment of theirs falls apart by itself": 1}, "layers": 7}, "how_steps_are_given": "Each functional's list is the reaction energy and the barrier (electronic, in eV), and log10 of the rate constant per second at 200, 300 and 400 °C. All are for the bare face, and count from reactants that lie apart, so crowding changes them. A rate is the constant times each reactant's coverage, and a landing's is for one site at its dose's pressure. The bonds and the prefactor are rev-vdW-DF2's, and the prefactor goes with the electronic barrier at 300 °C. The lists of fastest steps rank only scissions, chosen transfers and desorption, and not additions or most other reverse steps, which may be faster.", "cycle": {"simulation": "rev-vdW-DF2's at 300 °C", "outcome": "self-limited growth", "its last cycle's balance for each Ti atom, to two figures, without traces but with side reactions, which an endless supply of gas can make huge": "TiF4(g) + 1.6 Si2H6(g) → TiSi2(s) + 0.71 SiF4(g) + 0.58 SiF2(g) + 4.9 H2(g)", "route": "One closed route along that cycle's net flows, for one unit of TiSi2. Others run beside it, so its net reaction needn't be the balance.", "net": {"reaction": "TiF4(g) + 3/2 Si2H6(g) → TiSi2(s) + SiF4(g) + 9/2 H2(g)", "electronic energy, and free energy at 200, 300 and 400 °C with each gas at 1 bar, in eV": {"rev-vdW-DF2": [-1.7, -3.03, -3.28, -3.53], "r²SCAN+rVV10": [-1.81, -3.15, -3.39, -3.65], "optB88-vdW": [-1.26, -2.6, -2.84, -3.1], "RPBE": [-0.69, -2.02, -2.27, -2.52]}, "agreement": "The functionals agree on the sign at 300 °C, where they differ by up to 1.12 eV, or 38% of its mean size.", "by_other_methods": {"about": "Enthalpy at 298 K, partly from measurement. The gases and the solid's free atoms are in each method, in Gaussians, with rev-vdW-DF2's vibrations. The atoms condense by their elements' measured enthalpies of sublimation (CRC Handbook, 2000), and a compound forms from its elements in rev-vdW-DF2. It has no spin–orbit coupling, whose lowering of a heavy atom would put deposition further downhill. No rate or simulation uses it. Against the tabulated enthalpies of 12 reductions of gaseous halides and oxides by H₂, the mean absolute error was 0.46 eV (20% of the mean size) in ωB97M-V, 0.55 (23%) in ωB97M(2) and 0.35 (15%) in CCSD(T). So ωB97M-V missed our pass mark (0.5 eV and 15%). On the 26 reactions by which the slabs' methods were checked, the mean absolute error was 0.72 eV (21% of the mean size) in ωB97M-V, 0.85 (25%) in ωB97M(2) and 0.32 (9.4%) in CCSD(T). On the 3 that burn ligands, the mean absolute error was 1.68 eV (2.7% of the mean size) in ωB97M-V, 1.68 (2.7%) in ωB97M(2) and 0.32 (2.1%) in CCSD(T) (on the 1 that gave a value). No scored case had Rh or Ir.", "enthalpy_at_25_°C_eV": {"CCSD(T)": -2.93, "ωB97M-V": -2.79, "ωB97M(2)": -2.58}}}, "doses": [{"dose": "TiF4", "sum": "TiF4(g) + 2 Si* → TiSi(s) + SiF4(g)", "steps": [{"step": "TiF4(g) → TiF4*", "rev-vdW-DF2": [-0.27, 0.0, 3.9, 3.8, 3.7], "r²SCAN+rVV10": [-0.36, 0.0, 3.9, 3.8, 3.8], "optB88-vdW": [-0.37, 0.0, 3.9, 3.8, 3.8], "RPBE": [0.17, 0.17, -0.6, 0.0, 0.4]}, {"step": "TiF4* → TiF3* + F*", "rev-vdW-DF2": [-0.93, 0.18, 10.1, 10.4, 10.6], "r²SCAN+rVV10": [-1.22, 0.2, 9.9, 10.2, 10.5], "optB88-vdW": [-0.92, 0.14, 10.6, 10.8, 11.0], "RPBE": [-0.11, 0.5, 6.7, 7.6, 8.3], "bonds_at_the_saddle": "Ti–F 3.38 Å", "log10_prefactor": 12.0}, {"step": "TiF3* → TiF2* + F*", "rev-vdW-DF2": [0.23, 0.73, 5.2, 6.6, 7.5], "r²SCAN+rVV10": [0.26, 0.77, 4.7, 6.2, 7.2], "optB88-vdW": [0.27, 0.73, 5.2, 6.6, 7.5], "RPBE": [0.12, 0.6, 6.6, 7.7, 8.5], "bonds_at_the_saddle": "Ti–F 3.04 Å", "log10_prefactor": 13.0}, {"step": "TiF2* → TiF* + F*", "rev-vdW-DF2": [-0.01, 0.59, 7.2, 8.3, 9.1], "r²SCAN+rVV10": [-0.05, 0.6, 7.1, 8.2, 8.9], "optB88-vdW": [0.07, 0.65, 6.6, 7.8, 8.6], "RPBE": [-0.1, 0.39, 9.3, 10.0, 10.5], "bonds_at_the_saddle": "Ti–F 1.95 Å", "log10_prefactor": 13.5}, {"step": "TiF* → Ti* + F*", "rev-vdW-DF2": [0.89, 1.04, 1.2, 3.1, 4.5], "r²SCAN+rVV10": [0.84, 1.05, 1.1, 3.0, 4.4], "optB88-vdW": [0.91, 1.05, 1.1, 3.1, 4.4], "RPBE": [1.05, 1.05, 1.2, 3.1, 4.5], "bonds_at_the_saddle": "Ti–F 2.92 Å", "log10_prefactor": 12.3}, {"step": "Ti* → Ti(s)", "reaction_energy_eV": {"rev-vdW-DF2": 0.47, "r²SCAN+rVV10": 0.6, "optB88-vdW": 0.43, "RPBE": 0.49}}, {"step": "1/2 Ti(s) + Si* → 1/2 TiSi2(s)", "times": "2", "reaction_energy_eV": {"rev-vdW-DF2": -0.81, "r²SCAN+rVV10": -0.82, "optB88-vdW": -0.71, "RPBE": -0.78}}, {"step": "TiSi2(s) → TiSi(s) + Si*", "reaction_energy_eV": {"rev-vdW-DF2": 0.1, "r²SCAN+rVV10": 0.0, "optB88-vdW": -0.03, "RPBE": 0.07}}, {"step": "Si* + F* → SiF*", "rev-vdW-DF2": [-0.23, 0.93, 2.8, 4.5, 5.7], "r²SCAN+rVV10": [-0.2, 1.13, 0.6, 2.7, 4.2], "optB88-vdW": [-0.15, 0.82, 3.9, 5.4, 6.5], "RPBE": [-0.35, 1.02, 1.9, 3.7, 5.1], "bonds_at_the_saddle": "F–Si 2.17 Å", "log10_prefactor": 12.7}, {"step": "SiF* + F* → SiF2*", "rev-vdW-DF2": [0.11, 0.88, 3.6, 5.2, 6.4], "r²SCAN+rVV10": [0.09, 1.04, 1.9, 3.8, 5.2], "optB88-vdW": [0.02, 0.87, 3.7, 5.3, 6.4], "RPBE": [-0.01, 0.83, 4.1, 5.6, 6.7], "bonds_at_the_saddle": "F–Si 1.85 Å", "log10_prefactor": 12.9}, {"step": "SiF2* + F* → SiF3*", "rev-vdW-DF2": [-0.12, 0.6, 6.4, 7.6, 8.3], "r²SCAN+rVV10": [-0.1, 0.79, 4.4, 5.9, 6.9], "optB88-vdW": [-0.2, 0.59, 6.5, 7.6, 8.4], "RPBE": [-0.2, 0.6, 6.4, 7.5, 8.3], "bonds_at_the_saddle": "Si–F 2.07 Å", "log10_prefactor": 12.8}, {"step": "SiF3* + F* → SiF4*", "note": "Its top is the highest of several saddles.", "rev-vdW-DF2": [0.45, 0.89, 2.6, 4.3, 5.4], "r²SCAN+rVV10": [0.52, 1.0, 1.5, 3.3, 4.6], "optB88-vdW": [0.43, 0.86, 2.9, 4.5, 5.6], "RPBE": [0.07, 0.89, 2.6, 4.3, 5.4], "bonds_at_the_saddle": "F–Si 1.73 Å", "log10_prefactor": 12.1}, {"step": "SiF4* → SiF4(g)", "rev-vdW-DF2": [0.19, 0.19, 13.0, 13.1, 13.1], "r²SCAN+rVV10": [0.22, 0.22, 12.9, 13.1, 13.1], "optB88-vdW": [0.26, 0.26, 12.5, 12.8, 13.0], "RPBE": [-0.06, 0.0, 13.0, 13.1, 13.1], "log10_prefactor": 14.8}]}, {"dose": "Si2H6", "sum": "TiSi(s) + 3/2 Si2H6(g) → TiSi2(s) + 9/2 H2(g) + 2 Si*", "steps": [{"step": "Si2H6(g) → Si2H6*", "times": "3/2", "rev-vdW-DF2": [-0.37, 0.0, 5.0, 5.0, 4.8], "r²SCAN+rVV10": [-0.34, 0.0, 5.0, 4.9, 4.6], "optB88-vdW": [-0.39, 0.0, 5.0, 5.0, 4.9], "RPBE": [0.39, 0.39, -2.4, -1.5, -0.8]}, {"step": "Si2H6* → SiH3SiH2* + H*", "times": "3/2", "rev-vdW-DF2": [-1.21, 0.08, 12.4, 12.4, 12.5], "r²SCAN+rVV10": [-1.38, 0.04, 12.8, 12.7, 12.7], "optB88-vdW": [-1.03, 0.14, 11.7, 11.9, 12.0], "RPBE": [-0.91, 0.13, 11.9, 12.0, 12.1], "bonds_at_the_saddle": "Si–H 1.81 Å", "log10_prefactor": 13.1}, {"step": "SiH3SiH2* → SiH2* + SiH3*", "times": "3/2", "rev-vdW-DF2": [-0.47, 0.45, 8.5, 9.3, 9.8], "r²SCAN+rVV10": [-0.65, 0.5, 7.9, 8.8, 9.4], "optB88-vdW": [-0.47, 0.59, 7.0, 8.1, 8.8], "RPBE": [-0.43, 0.47, 8.3, 9.1, 9.7], "bonds_at_the_saddle": "Si–Si 2.65 Å", "log10_prefactor": 13.2}, {"step": "SiH3* → SiH2* + H*", "times": "3/2", "rev-vdW-DF2": [-0.03, 0.55, 7.9, 8.8, 9.4], "r²SCAN+rVV10": [-0.17, 0.63, 7.0, 8.1, 8.9], "optB88-vdW": [0.05, 0.58, 7.6, 8.6, 9.2], "RPBE": [0.04, 0.59, 7.4, 8.4, 9.1], "bonds_at_the_saddle": "Si–H 2.31 Å", "log10_prefactor": 13.6}, {"step": "SiH2* → SiH* + H*", "times": "3", "rev-vdW-DF2": [-0.49, 0.2, 11.7, 12.0, 12.3], "r²SCAN+rVV10": [-0.51, 0.33, 10.4, 10.9, 11.3], "optB88-vdW": [-0.42, 0.29, 10.8, 11.3, 11.6], "RPBE": [-0.53, 0.17, 12.0, 12.3, 12.5], "bonds_at_the_saddle": "Si–H 2.15 Å", "log10_prefactor": 13.8}, {"step": "SiH* → Si* + H*", "times": "3", "rev-vdW-DF2": [0.02, 0.42, 8.8, 9.5, 10.0], "r²SCAN+rVV10": [-0.03, 0.46, 8.4, 9.2, 9.7], "optB88-vdW": [-0.03, 0.39, 9.2, 9.8, 10.2], "RPBE": [0.08, 0.49, 8.1, 8.9, 9.5], "bonds_at_the_saddle": "Si–H 2.14 Å", "log10_prefactor": 13.2}, {"step": "TiSi(s) + Si* → TiSi2(s)", "reaction_energy_eV": {"rev-vdW-DF2": -0.1, "r²SCAN+rVV10": 0.0, "optB88-vdW": 0.03, "RPBE": -0.07}}, {"step": "2 H* → H2*", "times": "9/2", "note": "Its top is the highest of several saddles.", "rev-vdW-DF2": [0.77, 0.95, 3.6, 5.5, 6.8], "r²SCAN+rVV10": [0.99, 1.16, 1.5, 3.7, 5.3], "optB88-vdW": [0.72, 0.92, 4.0, 5.9, 7.1], "RPBE": [0.57, 0.84, 4.9, 6.5, 7.7], "bonds_at_the_saddle": "H–H 0.77 Å", "log10_prefactor": 13.9}, {"step": "H2* → H2(g)", "times": "9/2", "rev-vdW-DF2": [0.05, 0.05, 11.1, 11.0, 11.0], "r²SCAN+rVV10": [0.04, 0.04, 11.2, 11.1, 11.0], "optB88-vdW": [0.06, 0.06, 11.0, 10.9, 10.9], "RPBE": [-0.01, 0.0, 11.7, 11.5, 11.4], "log10_prefactor": 11.5}]}]}, "competing_reactions": {"fastest_steps_of_each_reactant_and_ligand": {"TiF4*": [{"step": "TiF4* → TiF4(g)", "rev-vdW-DF2": [0.27, 0.27, 12.7, 13.0, 13.1], "r²SCAN+rVV10": [0.36, 0.36, 11.7, 12.2, 12.5], "optB88-vdW": [0.37, 0.37, 11.6, 12.1, 12.4], "RPBE": [-0.17, 0.0, 13.0, 13.1, 13.1], "log10_prefactor": 15.4}, {"step": "TiF4* → TiF3* + F*", "values": "as above"}, {"step": "TiF4* + Si* → TiF3* + SiF*", "note": "Its top is the highest of several saddles.", "rev-vdW-DF2": [-1.16, 0.27, 8.9, 9.4, 9.7], "r²SCAN+rVV10": [-1.41, 0.2, 9.7, 10.0, 10.3], "optB88-vdW": [-1.07, 0.27, 9.0, 9.4, 9.8], "RPBE": [-0.46, 0.75, 3.8, 5.2, 6.1], "bonds_at_the_saddle": "Ti–F 1.91 Å, F–Si 2.05 Å", "log10_prefactor": 11.8}], "Si2H6*": [{"step": "Si2H6* → Si2H6(g)", "rev-vdW-DF2": [0.37, 0.37, 12.3, 12.9, 13.1], "r²SCAN+rVV10": [0.34, 0.34, 12.7, 13.1, 13.1], "optB88-vdW": [0.39, 0.39, 12.2, 12.8, 13.1], "RPBE": [-0.39, 0.0, 13.0, 13.1, 13.1], "log10_prefactor": 16.2}, {"step": "Si2H6* → SiH3SiH2* + H*", "values": "as above"}, {"step": "Si2H6* → 2 SiH3*", "note": "Its top isn't a converged saddle, but is held where a learned potential's was. In DFT further bonds parted beyond its top.", "rev-vdW-DF2": [-1.65, 0.16, 10.6, 10.8, 11.1], "r²SCAN+rVV10": [-1.87, 0.18, 10.4, 10.7, 10.9], "optB88-vdW": [-1.55, 0.17, 10.5, 10.8, 11.0], "RPBE": [-1.39, 0.16, 10.6, 10.9, 11.1], "log10_prefactor": 12.3}]}, "the_precursor_alone": {"about": "One dose and purge of the precursor on the clean face at 400 °C, in rev-vdW-DF2's simulation.", "gases_given_off_less_taken_up_per_nm2": {"SiF2(g)": 2.5, "TiF4(g)": -2.1, "TiF3(g)": 0.4, "SiF4(g)": 0.047}, "left_on_each_nm2": {"Si*": 3.5, "TiF*": 2.2}, "one_of_its_routes": "5/4 TiSi2(s) + TiF4(g) → 1/4 Ti5Si4(s) + TiF* + 3/2 SiF2(g)", "steps": [{"step": "TiF4(g) → TiF4*", "values": "as above"}, {"step": "TiF4* → TiF3* + F*", "values": "as above"}, {"step": "TiF3* → TiF2* + F*", "values": "as above"}, {"step": "TiF2* → TiF* + F*", "values": "as above"}, {"step": "5/6 TiSi2(s) → 1/6 Ti5Si4(s) + Si*", "times": "3/2", "reaction_energy_eV": {"rev-vdW-DF2": 0.17, "r²SCAN+rVV10": 0.1, "optB88-vdW": 0.05, "RPBE": 0.15}}, {"step": "Si* + F* → SiF*", "times": "3/2", "values": "as above"}, {"step": "SiF* + F* → SiF2*", "times": "3/2", "values": "as above"}, {"step": "SiF2* → SiF2(g)", "times": "3/2", "rev-vdW-DF2": [1.91, 1.91, -2.5, 0.8, 3.1], "r²SCAN+rVV10": [2.39, 2.39, -7.7, -3.4, -0.5], "optB88-vdW": [1.86, 1.86, -2.0, 1.3, 3.5], "RPBE": [1.52, 1.52, 1.7, 4.3, 6.1], "log10_prefactor": 17.6}]}, "by_thermodynamics": {"about": "Each reactant's most favourable overall reaction by itself or with the film, whatever its rate, among the calculated solids and this network's gases, by rev-vdW-DF2's free energy at 300 °C.", "TiF4": {"reaction": "2 TiSi2(s) + TiF4(g) → 3 TiSi(s) + SiF4(g)", "electronic energy, and free energy at 200, 300 and 400 °C with each gas at 1 bar, in eV": {"rev-vdW-DF2": [-0.56, -0.35, -0.31, -0.28], "r²SCAN+rVV10": [-1.02, -0.81, -0.77, -0.74], "optB88-vdW": [-0.76, -0.55, -0.51, -0.48], "RPBE": [-0.28, -0.07, -0.03, 0.01]}, "agreement": "The functionals agree on the sign at 300 °C, where they differ by up to 0.74 eV, or 183% of its mean size."}, "Si2H6": {"reaction": "Si2H6(g) → 2 Si(s) + 3 H2(g)", "electronic energy, and free energy at 200, 300 and 400 °C with each gas at 1 bar, in eV": {"rev-vdW-DF2": [-0.58, -1.56, -1.74, -1.92], "r²SCAN+rVV10": [-0.48, -1.46, -1.64, -1.82], "optB88-vdW": [-0.52, -1.49, -1.67, -1.86], "RPBE": [-0.12, -1.1, -1.28, -1.46]}, "agreement": "The functionals agree on the sign at 300 °C, where they differ by up to 0.46 eV, or 29% of its mean size."}}, "decomposition_in_the_gas": {"method": "Single points in Gaussian bases in our DFT code, on PBE0-D3(BJ) structures, for the single steps that a search with the learned potential OrbMol-v2 found likeliest. Saddles have transition-state theory's rates, and bonds that break without one a ceiling, from rejoining at every collision. The rates are for 10 Pa of the vapour in 100 Pa of N2, and are forward ones alone, so less is lost where the products rejoin. Surfaces, chains and routes of several steps aren't counted, and can be far faster. Against 5 measured rates of silanes' and aluminium alkyls' eliminations at high pressure, the rates were off by a mean factor of 18.1 in ωB97M-V, 19.8 in PBE0-D3(BJ) and 86.0 in r²SCAN-D4. As free-energy barriers, in ωB97M-V, 8 differences between them of over 0.2 eV (0.68 on average) were 29% off, and 100% had the right sign. So ωB97M-V missed our pass mark (tenfold, with differences under 50% off and 85% right in sign). No transition metal's rate was checked, nor the slowing at low pressure. These rates aren't in the simulation.", "TiF4": {"fastest_at_400_°C": "TiF4 → TiF3 + F", "log10 of a ceiling on the calculated channels' forward rate per second at 200, 300 and 400 °C": {"ωB97M-V": [-42.3, -32.2, -25.2], "PBE0-D3(BJ)": [-42.5, -32.3, -25.3], "r²SCAN-D4": [-46.8, -35.9, -28.3], "ωB97M(2)": [-43.5, -33.2, -26.0], "CCSD(T)": [-43.4, -33.1, -26.0]}}, "Si2H6": {"fastest_at_400_°C": "Si2H6 → SiH4 + SiH2", "doubts": ["Some of these results are doubtful; see the notes after them."], "log10 of the calculated channels' forward rate per second at 200, 300 and 400 °C": {"ωB97M-V": [-7.6, -3.8, -1.2], "PBE0-D3(BJ)": [-9.8, -5.4, -2.5], "r²SCAN-D4": [-9.9, -5.5, -2.6], "ωB97M(2)": [-8.0, -4.1, -1.5], "CCSD(T)": [-8.0, -4.1, -1.5]}, "notes_on_the_results": {"doubts": ["This molecule is one of the check's. At 327 °C and high pressure, ωB97M-V's rate for single molecules is 25 times too fast."]}}}}, "simulated_growth": {"about": "Simulated every 25 °C. Growth is the metal's atoms a nm² in the last cycle, and counts from 0.15. It's unlimited, as in chemical vapour deposition, if it's over 30 or if a dose of the precursor by itself still deposits over a quarter as much after 200 to 1,900 s of it, on the shared steps, which lack any traps or routes that this cycle's add. That deposit may then still be changing, by tenfold or more. What one reactant deposits otherwise is named at about that share, and etching is a net loss of the metal. Such rates assume an endless supply of gas. Self-limited growth needn't be saturated, since the cycle may clear the residues that stop a reactant by itself. A window is where growth is self-limited, the metal's share of the deposit is within 9 at.% of the film's, the precursor doesn't go on depositing with its residues, and no foreign solid is named. One is named only if it's favoured at the end of every dose (in unlimited growth, of the precursor's), among the elements and the incomplete set of compounds, nearly all binary, that were calculated. The face also has to hold over one atom a nm² of each of its foreign elements, even if only in whole ligands, so a solid may be favoured within a window too. Of several, the one that gains most for each of its atoms is named, though another may be more stable. All four functionals put every checked deposition from a halide, a carbonyl or RuO4 too far uphill, by about half of its enthalpy's mean size, so a lack of growth, or etching, may be false even where they agree.", "doubt": "TiF3 leaves as fast as its vapour pressure in the model allows at 375 to 450 °C in r²SCAN+rVV10; 325 to 350 °C in optB88-vdW. That rate is an upper bound, and the pressure can be several powers of ten off, so any etching, onset or end of growth there is unsure. In rev-vdW-DF2 at 350 to 400 °C a dose converts or removes nearly all of the main solid in the one layer within reach, so with a deeper reach it might go on.", "rev-vdW-DF2": {"outcomes": {"50 to 175 °C": "no growth of TiSi2", "350 to 550 °C": "self-limited growth; a dose converts or removes nearly all of the main solid within reach, so the amounts may depend on that assumed depth", "575 to 650 °C": "etching; a dose converts or removes nearly all of the main solid within reach, so the amounts may depend on that assumed depth"}, "°C": [100, 150, 200, 250, 300, 350, 400], "Ti in a cycle": [0, 0.019, 0.36, 3.7, 5.2, 6.5, 6.3], "Si in a cycle": [0, 0.038, 0.72, 7.4, 10, 13, 13], "Ti from the precursor alone": [0, 0.029, 0, 0, 0, -0.015, "etches all within reach"], "at_175_°C_where_the_cycles_give_no_growth": {"left_on_each_nm2": {"Si*": 15, "F*": 0.33}, "most_limiting_step": "Si* + F* → SiF*, in the dose and purge of TiF4. Its barrier on the bare face is 0.93 eV. Made ten times faster both ways, it raises the growth a few cycles later from 0.099 to 0.64, the most of 15 tried that pile up no residue. Over the last 20 of 200 more cycles the mean growth is 0.64 with that haste, and 0.099 without."}}, "r²SCAN+rVV10": {"outcomes": {"50 to 200 °C": "no growth of TiSi2", "350 to 550 °C": "self-limited growth; a dose converts or removes nearly all of the main solid within reach, so the amounts may depend on that assumed depth", "575 to 650 °C": "etching; a dose converts or removes nearly all of the main solid within reach, so the amounts may depend on that assumed depth"}, "°C": [100, 150, 200, 250, 300, 350, 400], "Ti in a cycle": [0, 0, 0.049, 0.81, 3.8, 8.2, 10], "Si in a cycle": [0, 0, 0.097, 1.6, 7.5, 16, 20], "Ti from the precursor alone": [0, 0, 0.01, -0.015, 0.005, 0, "etches all within reach"], "at_200_°C_where_the_cycles_give_no_growth": {"left_on_each_nm2": {"Si*": 15, "F*": 3.2, "TiF3*": 0.45, "TiF*": 0.092}, "most_limiting_step": "Si* + F* → SiF*, in the dose and purge of TiF4. Its barrier on the bare face is 1.13 eV. Made ten times faster both ways, it raises the growth a few cycles later from 0.049 to 0.34, the most of 14 tried that pile up no residue. Over the last 20 of 200 more cycles the mean growth is 0.34 with that haste, and 0.049 without."}}, "optB88-vdW": {"outcomes": {"50 to 125 °C": "no growth of TiSi2", "250 to 500 °C": "self-limited growth; a dose converts or removes nearly all of the main solid within reach, so the amounts may depend on that assumed depth", "525 to 650 °C": "etching; a dose converts or removes nearly all of the main solid within reach, so the amounts may depend on that assumed depth"}, "°C": [100, 150, 200, 250, 300, 350, 400], "Ti in a cycle": [0.0059, 0.82, 3.9, 8.2, 7.5, 6.7, 6.5], "Si in a cycle": [0.012, 1.6, 7.8, 16, 15, 13, 13], "Ti from the precursor alone": [0, 0, 0, 0, 0, -0.026, "etches all within reach"], "at_125_°C_where_the_cycles_give_no_growth": {"left_on_each_nm2": {"Si*": 14, "TiF*": 0.66, "TiF3*": 0.21, "F*": 0.1}, "most_limiting_step": "Si* + F* → SiF*, in the dose and purge of TiF4. Its barrier on the bare face is 0.82 eV. Made ten times faster both ways, it raises the growth a few cycles later from 0.1 to 0.23, the most of 15 tried that pile up no residue. Over the last 20 of 200 more cycles the mean growth is 0.23 with that haste, and 0.1 without."}}, "RPBE": {"outcomes": {"50 to 650 °C": "no growth of TiSi2"}, "°C": [100, 150, 200, 250, 300, 350, 400], "Ti in a cycle": [0, 0, 0, 0, 0, 0, 0], "Si in a cycle": [0, 0, 0, 0, 0.007, 0.019, 0], "Ti from the precursor alone": [0, 0, 0, 0, 0, 0, 0], "still_changing_in_the_last_cycle": "375 to 400 and 525 °C", "at_400_°C_where_the_cycles_give_no_growth": {"left_on_each_nm2": {"Si*": 4.4}, "most_limiting_step": "TiF4* → TiF3* + F*, in the dose and purge of TiF4. Its barrier on the bare face is 0.50 eV. Made ten times faster both ways, it raises the growth a few cycles later from 0.0001 to 0.00099, the most of 12 tried that pile up no residue. Over the last 20 of 200 more cycles the mean growth is 0.001 with that haste, and 0.0001 without."}}, "rev-vdW-DF2, if a metal atom can join or leave the film with one halogen, as at a kink": {"50 to 175 °C": "no growth of TiSi2", "350 to 550 °C": "self-limited growth; a dose converts or removes nearly all of the main solid within reach, so the amounts may depend on that assumed depth", "575 to 650 °C": "etching; a dose converts or removes nearly all of the main solid within reach, so the amounts may depend on that assumed depth"}}, "one_simulated_cycle": {"about": "Cycle 3 of rev-vdW-DF2's simulation at 300 °C, on each nm². Only the largest amounts are given.", "doses": [{"dose": "TiF4", "gases_given_off_less_taken_up": {"TiF4(g)": -5.2, "SiF4(g)": 3.7, "SiF2(g)": 2.9}, "left_after_its_purge": {"Si*": 3.8, "TiF*": 0.11}, "change_in_solids": {"TiSi(s)": 5.6, "TiSi2(s)": -0.68, "Ti5Si4(s)": 0.032}}, {"dose": "Si2H6", "gases_given_off_less_taken_up": {"H2(g)": 26, "Si2H6(g)": -8.5, "SiF2(g)": 0.072}, "left_after_its_purge": {"Si*": 15}, "change_in_solids": {"TiSi2(s)": 5.9, "TiSi(s)": -5.6, "Ti5Si4(s)": -0.032}}]}, "simulated_window_up_to_400_°C": {"rev-vdW-DF2": "200 to 400 °C", "r²SCAN+rVV10": "225 to 400 °C", "optB88-vdW": "150 to 400 °C", "RPBE": "none", "agreement": "The functionals disagree on whether there is one.", "rev-vdW-DF2, if every adsorbate crowds every other": "300 to 400 °C", "rev-vdW-DF2, if a metal atom can join or leave the film with one halogen, as at a kink": "200 to 400 °C"}}